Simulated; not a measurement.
{"material": "amorphous SiO₂/largely crystalline HfO₂ with an oxide layer of 75% Ca and 25% P", "family": "dipole layers between amorphous silica and largely crystalline hafnia", "design": {"dopant": "P", "codopant": "Ca", "share": 75}, "added_cations_1e14_per_cm2": {"Ca": 5.44, "P": 1.81}, "method": "Learned potentials made this structure. NEP89 quenched the two films, and PET-MAD relaxed them, and then, with every mass set to 25 u, melted the middle of the stack at 5000 K, held it at 3200 K for 4.5 ps, cooled it to 1400 K in 9 ps and then to 100 K, and relaxed it. r²SCAN at 500 eV (PAW, Γ point, dipole correction) then relaxed it for up to 12 steps, towards 0.12 eV/Å. Atoms tagged 0 stayed where the potentials put them, and those tagged 2 moved as one body. The undoped stacks' and crystalline oxides' values were calculated beforehand in the DFT code, with the same PAW files. A threshold shift is the vacuum step of a blank, which is the same stack with a layer of HfO₂, less this stack's. In trials with P alone, no chain of bonds joined the silica to the hafnia in 3 of 16 cells. The shift of such a cell is that of two separate faces with the oxide between them, and not of a bonded gate stack.", "check_against_measurements": "This method missed its check: for six elements, differences between mean shifts were 0.32 V off, where 0.25 was allowed and predicting no change gives 0.44. That supports a large change's direction, and not its size. The other quantities are unchecked. No measured shift was compared for Ca. No measured shift was compared for P.", "limits": "There is no silicon channel, gate metal or fixed charge, and the layer was put at the interface by hand. The potentials have no explicit long-range electrostatics. PET-MAD's energies favour large dipoles more than r²SCAN's do, so it probably exaggerates differences between layers. The slab's free faces can set its gap. The melt's height is fixed by an assumed volume for each oxide, which the added thickness mostly repeats.", "note": "This is one small glass. Its step scatters from glass to glass by 0.6 to 1.2 V, depending on the layer, so only the mean of many is a prediction. A state's shares are as the DFT code divides it among the atoms, and another division would give other shares.", "zero_of_the_shifts": "The blank only adds HfO₂ to HfO₂, which should shift nothing, yet its vacuum step lies 0.26 ± 0.05 V from that of the stack with no layer, for an unknown cause. So the zero of these shifts is unsure by about that much, and those from the blank were mostly more negative than the measured ones.", "threshold_shift_of_all_cells_V": {"mean": -0.69, "standard_error": 0.088, "cells": 128, "mean_from_the_stack_with_no_layer": -0.425}, "r2SCAN": {"vacuum_step_hafnia_less_silica_eV": -1.395, "slab_gap_eV": 4.228, "highest_filled_state_shares": {"O": 0.94, "Si": 0.03, "Hf": 0.01, "Ca": 0.01, "P": 0.0}, "lowest_empty_state_shares": {"O": 0.49, "Si": 0.01, "Hf": 0.45, "Ca": 0.04, "P": 0.0}, "threshold_shift_V": -0.382, "largest_force_left_eV_per_angstrom": 0.097, "dopants": {"Ca": {"effective_coordination_number": 4.51, "oxygen_bond_angstrom": 2.346, "share_of_its_oxygens_on_Si": 0.48, "share_of_its_oxygens_on_Hf": 0.7}, "P": {"effective_coordination_number": 3.94, "oxygen_bond_angstrom": 1.533, "share_of_its_oxygens_on_Si": 0.25, "share_of_its_oxygens_on_Hf": 0.5}}, "Si_O_Si_bridges": 41, "oxygens_on_one_Si": 14, "O_O_bonds": 0}, "structure_from_the_learned_potentials": {"cell_angstrom": [10.5, 10.5, 30.0], "elements": "O O Si O Si Si Si O O O O Si O O O O O O O Si O Si O Si O Si Si O O Si O Si O O O O O Si O O Si O Si Si O O Si O O O O Si Si O O O Si O Si O O O O O O O O Si O Si Si O O O O O Hf O O Hf Hf Hf O O Hf O O O O O Hf O O Hf Hf Hf Hf O O O O O Hf O Hf O O O Hf O O O O O O O Hf Hf Hf Hf Hf O Hf Hf O O O O O O Hf O O Hf O O O Hf O O Hf O O O O Ca Ca O Ca P O O O O O P O Ca Ca O O Ca O", "tags": "1010111001001001011010101001001001000011101110100000010011100111011000101121211111112112222112121211112112212112222211111121211111112111122111111111111111111111111", "positions_angstrom": [[3.413, 1.171, 10.218], [4.858, 1.587, 7.903], [4.902, 6.71, 9.798], [4.294, 5.002, 6.982], [0.501, 3.398, 11.286], [1.929, 4.081, 13.669], [0.542, 7.88, 14.104], [9.667, 4.363, 6.386], [8.791, 8.791, 8.529], [1.046, 1.898, 11.024], [9.619, 6.216, 8.049], [8.195, 3.984, 7.007], [3.99, 5.589, 10.545], [8.882, 0.385, 5.435], [7.023, 5.058, 6.651], [9.499, 3.623, 10.855], [2.601, 3.229, 6.17], [1.399, 4.472, 15.105], [7.326, 2.084, 10.528], [2.325, 1.642, 6.271], [0.501, 8.664, 12.641], [7.65, 1.052, 6.28], [1.538, 9.744, 10.555], [9.894, 7.629, 8.786], [2.652, 0.48, 12.596], [5.708, 5.776, 7.238], [1.197, 8.036, 6.51], [6.423, 3.018, 14.689], [0.794, 8.129, 8.107], [0.125, 5.529, 6.956], [5.613, 7.649, 10.897], [8.999, 10.402, 8.535], [2.305, 1.253, 7.874], [9.998, 8.879, 14.919], [0.942, 1.291, 5.528], [7.701, 0.554, 7.832], [5.988, 5.991, 8.826], [3.509, 1.893, 8.781], [5.281, 9.241, 13.061], [6.854, 9.951, 11.026], [2.559, 5.628, 11.26], [0.524, 9.231, 5.657], [6.292, 8.72, 11.938], [2.115, 0.675, 11.058], [1.465, 4.565, 10.669], [8.339, 3.732, 8.603], [0.975, 8.328, 11.161], [3.242, 3.494, 8.79], [4.696, 9.592, 7.347], [5.389, 7.23, 6.577], [7.774, 2.646, 6.228], [4.857, 0.524, 6.645], [4.173, 8.086, 7.254], [7.205, 4.733, 10.877], [3.883, 7.493, 8.748], [3.593, 0.827, 5.662], [7.965, 3.548, 10.187], [1.154, 1.136, 14.534], [6.362, 4.67, 14.801], [1.544, 5.079, 7.616], [6.196, 0.616, 5.747], [0.495, 3.7, 12.915], [2.69, 5.23, 12.835], [10.19, 7.602, 10.39], [0.556, 6.672, 5.889], [9.142, 0.342, 10.09], [2.106, 7.178, 11.162], [10.387, 0.167, 6.015], [2.803, 8.039, 6.394], [2.924, 4.26, 7.385], [7.924, 0.694, 11.164], [10.269, 0.291, 7.625], [5.054, 2.731, 21.25], [8.562, 1.014, 21.774], [6.136, 4.511, 22.742], [9.008, 2.87, 15.647], [1.862, 6.257, 23.718], [2.651, 6.268, 21.901], [2.688, 2.799, 18.002], [1.704, 6.269, 20.138], [6.979, 6.225, 17.874], [6.689, 9.918, 17.198], [9.992, 6.568, 13.846], [8.522, 7.974, 21.76], [9.547, 1.009, 23.496], [6.09, 4.575, 16.516], [2.603, 0.982, 20.101], [6.135, 1.01, 22.749], [8.333, 2.758, 23.843], [3.191, 8.009, 23.68], [7.024, 6.263, 22.123], [3.648, 0.758, 14.859], [5.041, 6.549, 18.151], [1.862, 9.754, 23.722], [4.157, 8.015, 21.883], [7.025, 2.76, 22.124], [1.842, 2.908, 19.765], [8.331, 6.253, 23.839], [7.64, 6.315, 19.993], [9.824, 6.333, 18.741], [10.208, 10.009, 19.429], [7.509, 7.914, 12.766], [9.548, 4.509, 23.483], [2.438, 9.54, 18.022], [9.861, 4.675, 15.23], [3.187, 1.007, 23.669], [0.11, 2.751, 22.78], [5.092, 6.263, 21.314], [7.025, 9.761, 22.127], [8.56, 4.55, 21.716], [0.542, 7.884, 20.36], [8.33, 9.755, 23.849], [0.109, 6.256, 22.783], [0.109, 9.755, 22.792], [6.134, 8.011, 22.75], [0.822, 4.504, 24.556], [4.142, 4.495, 21.824], [4.048, 1.01, 21.809], [8.208, 7.961, 14.698], [9.092, 4.236, 19.731], [7.267, 2.761, 16.659], [7.936, 4.334, 18.043], [9.547, 8.009, 23.492], [8.961, 8.171, 19.768], [3.189, 4.511, 23.668], [0.588, 4.631, 20.268], [5.867, 1.247, 16.579], [2.565, 9.665, 21.845], [7.519, 9.778, 15.281], [5.001, 8.851, 16.322], [4.13, 8.408, 18.067], [5.034, 9.778, 21.359], [0.821, 1.009, 24.565], [8.807, 0.997, 19.669], [10.273, 2.426, 19.525], [5.233, 9.875, 18.633], [7.694, 2.743, 20.157], [1.861, 2.756, 23.716], [0.82, 8.003, 24.564], [7.682, 9.782, 20.196], [1.69, 9.613, 19.874], [3.17, 4.639, 19.912], [8.031, 1.021, 17.804], [2.595, 2.844, 21.823], [7.956, 5.092, 14.375], [9.481, 0.666, 14.555], [8.455, 5.896, 12.13], [7.303, 6.943, 16.058], [3.736, 4.707, 17.6], [2.53, 1.234, 13.971], [3.161, 7.937, 19.953], [8.266, 0.839, 12.718], [10.213, 6.501, 16.291], [1.714, 6.217, 17.969], [2.01, 7.664, 14.614], [0.244, 5.883, 17.574], [7.763, 8.276, 18.111], [4.216, 7.661, 14.351], [3.613, 0.916, 17.218], [5.277, 5.647, 14.213], [2.878, 2.746, 13.605], [5.917, 0.734, 14.129], [0.027, 4.386, 17.359]]}, "structure_after_r2SCAN": {"cell_angstrom": [10.5, 10.5, 30.0], "elements": "O O Si O Si Si Si O O O O Si O O O O O O O Si O Si O Si O Si Si O O Si O Si O O O O O Si O O Si O Si Si O O Si O O O O Si Si O O O Si O Si O O O O O O O O Si O Si Si O O O O O Hf O O Hf Hf Hf O O Hf O O O O O Hf O O Hf Hf Hf Hf O O O O O Hf O Hf O O O Hf O O O O O O O Hf Hf Hf Hf Hf O Hf Hf O O O O O O Hf O O Hf O O O Hf O O Hf O O O O Ca Ca O Ca P O O O O O P O Ca Ca O O Ca O", "tags": "1010111001001001011010101001001001000011101110100000010011100111011000101121211111112112222112121211112112212112222211111121211111112111122111111111111111111111111", "positions_angstrom": [[3.403, 1.201, 10.232], [4.858, 1.587, 7.903], [4.921, 6.738, 9.798], [4.294, 5.002, 6.982], [0.508, 3.487, 11.282], [1.942, 4.166, 13.664], [0.571, 7.944, 14.098], [9.667, 4.363, 6.386], [8.791, 8.791, 8.529], [1.041, 1.984, 11.011], [9.619, 6.216, 8.049], [8.195, 3.984, 7.007], [4.01, 5.637, 10.569], [8.882, 0.385, 5.435], [7.023, 5.058, 6.651], [9.508, 3.708, 10.852], [2.601, 3.229, 6.17], [1.437, 4.545, 15.114], [7.366, 2.124, 10.548], [2.325, 1.642, 6.271], [0.532, 8.729, 12.638], [7.65, 1.052, 6.28], [1.504, 9.814, 10.535], [9.894, 7.629, 8.786], [2.577, 0.546, 12.609], [5.708, 5.776, 7.238], [1.197, 8.036, 6.51], [6.442, 3.124, 14.671], [0.794, 8.129, 8.107], [0.125, 5.529, 6.956], [5.645, 7.713, 10.858], [8.999, 10.402, 8.535], [2.305, 1.253, 7.874], [10.031, 8.948, 14.908], [0.942, 1.291, 5.528], [7.701, 0.554, 7.832], [5.988, 5.991, 8.826], [3.509, 1.893, 8.781], [5.306, 9.319, 13.03], [6.887, 10.009, 11.006], [2.573, 5.709, 11.268], [0.524, 9.231, 5.657], [6.313, 8.783, 11.911], [2.083, 0.738, 11.056], [1.474, 4.653, 10.674], [8.339, 3.732, 8.603], [0.975, 8.39, 11.152], [3.242, 3.494, 8.79], [4.696, 9.592, 7.347], [5.389, 7.23, 6.577], [7.774, 2.646, 6.228], [4.857, 0.524, 6.645], [4.173, 8.086, 7.254], [7.202, 4.772, 10.869], [3.883, 7.493, 8.748], [3.593, 0.827, 5.662], [7.974, 3.59, 10.191], [1.173, 1.278, 14.588], [6.379, 4.778, 14.768], [1.544, 5.079, 7.616], [6.196, 0.616, 5.747], [0.505, 3.787, 12.916], [2.698, 5.322, 12.842], [10.199, 7.634, 10.393], [0.556, 6.672, 5.889], [9.171, 0.365, 10.078], [2.127, 7.258, 11.15], [10.387, 0.167, 6.015], [2.803, 8.039, 6.394], [2.924, 4.26, 7.385], [7.969, 0.733, 11.162], [10.269, 0.291, 7.625], [5.091, 2.858, 21.214], [8.602, 1.146, 21.738], [6.173, 4.642, 22.704], [9.019, 2.963, 15.631], [1.898, 6.389, 23.681], [2.699, 6.397, 21.87], [2.719, 2.937, 17.976], [1.764, 6.39, 20.104], [6.98, 6.347, 17.839], [6.704, 10.03, 17.166], [10.04, 6.631, 13.808], [8.566, 8.104, 21.722], [9.584, 1.14, 23.458], [6.095, 4.697, 16.473], [2.624, 1.109, 20.057], [6.172, 1.142, 22.711], [8.37, 2.89, 23.805], [3.228, 8.14, 23.642], [7.061, 6.394, 22.086], [3.664, 0.855, 14.828], [5.04, 6.675, 18.086], [1.899, 9.886, 23.684], [4.196, 8.146, 21.852], [7.062, 2.891, 22.086], [1.869, 3.04, 19.73], [8.368, 6.384, 23.801], [7.644, 6.448, 19.968], [9.799, 6.452, 18.689], [10.24, 10.138, 19.409], [7.531, 7.983, 12.73], [9.585, 4.64, 23.446], [2.444, 9.659, 17.982], [9.885, 4.761, 15.207], [3.224, 1.138, 23.632], [0.147, 2.882, 22.742], [5.13, 6.393, 21.284], [7.062, 9.892, 22.089], [8.603, 4.679, 21.677], [0.57, 7.99, 20.301], [8.367, 9.886, 23.811], [0.146, 6.388, 22.745], [0.146, 9.886, 22.754], [6.171, 8.142, 22.712], [0.859, 4.635, 24.518], [4.181, 4.626, 21.792], [4.079, 1.139, 21.771], [8.231, 8.054, 14.664], [9.124, 4.356, 19.69], [7.276, 2.872, 16.632], [7.935, 4.442, 18.013], [9.584, 8.14, 23.454], [8.99, 8.299, 19.732], [3.226, 4.642, 23.63], [0.613, 4.776, 20.24], [5.879, 1.34, 16.533], [2.599, 9.791, 21.81], [7.544, 9.865, 15.25], [5.017, 8.964, 16.27], [4.136, 8.531, 18.012], [5.071, 9.91, 21.319], [0.858, 1.14, 24.528], [8.841, 1.123, 19.63], [10.304, 2.556, 19.49], [5.239, 9.988, 18.586], [7.722, 2.868, 20.122], [1.897, 2.887, 23.679], [0.857, 8.134, 24.526], [7.711, 9.913, 20.159], [1.714, 9.732, 19.835], [3.204, 4.766, 19.867], [8.044, 1.127, 17.775], [2.632, 2.974, 21.784], [7.982, 5.183, 14.354], [9.513, 0.737, 14.592], [8.455, 5.953, 12.104], [7.316, 7.056, 16.025], [3.705, 4.863, 17.5], [2.527, 1.33, 13.967], [3.199, 8.065, 19.913], [8.328, 0.872, 12.712], [10.22, 6.597, 16.252], [1.704, 6.339, 17.925], [2.034, 7.727, 14.624], [0.233, 6.0, 17.547], [7.778, 8.391, 18.085], [4.238, 7.765, 14.33], [3.63, 1.042, 17.196], [5.315, 5.765, 14.161], [2.884, 2.827, 13.56], [5.937, 0.828, 14.108], [0.024, 4.5, 17.353]]}, "run_times": ["melt and quench of 2 cells with the learned potential PET-MAD, 64 runs (163 atoms): 2,156 to 5,299 s each on 4 vCPUs (AMD EPYC, Intel Xeon).", "r²SCAN relaxation, 128 runs (163 atoms): 114 to 1,486 s each on 16 vCPUs (AMD EPYC, Intel Xeon).", "HSE06 single point, 4 runs (163 atoms): 415 to 686 s each on 16 vCPUs (AMD EPYC, Intel Xeon)."]}